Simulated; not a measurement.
{"formula": "Mn2NbTe3", "space_group": "P2_1/m", "property": "band gap", "method": {"name": "HSE06, without phonons or spin–orbit coupling", "program": "dft", "known_error": "In our tests on 44 magnetic insulators of 3d metals, HSE06 missed the measured gap, mostly an edge of absorption, by 0.7 eV on average, and was usually too wide."}, "notes": ["Whether the gap is direct is judged in the zone of the magnetic cell, which is twice as large as the crystal's primitive cell and folds its bands.", "Spin–orbit coupling, which is left out, may narrow this gap.", "In our tests on 257 tellurides, it took 0.2 eV off the gap in the median, and up to 0.6.", "HSE06 with spin–orbit coupling isn't set up here for magnets.", "The remaining notes are on the crystal's structure and ground state.", "The ground state's band edges weren't searched for again with spin–orbit coupling, so its gap with that may be too wide. The ground state's two gaps alone don't show whether spin–orbit coupling has inverted the bands.", "r²SCAN+rVV10 can choose the wrong magnetic order, or give one to a crystal that really has none."], "caution": "Some of these results are doubtful; see the notes after them.", "values": {"band_gap_eV": 0.93, "gap_type": "indirect", "least_direct_gap_eV": 1.32, "band_gap_with_spin_orbit_eV": null}, "structure": {"cell": {"a": 7.523, "b": 4.209, "c": 10.45, "beta": 104.65}, "sites": [["Mn", "2e", 0.0641, 0.25, 0.4255], ["Mn", "2e", 0.6113, 0.25, 0.0885], ["Nb", "2e", 0.1567, 0.25, 0.6909], ["Te", "2e", 0.5452, 0.25, 0.8205], ["Te", "2e", 0.7232, 0.25, 0.4803], ["Te", "2e", 0.9777, 0.25, 0.1638]], "relaxed_in": "r²SCAN+rVV10", "starting_structure": "a calculated one from the Alexandria database"}, "ground_state": {"method": "r²SCAN+rVV10", "program": "dft", "energy_above_hull_meV_per_atom": 93, "band_gap_eV": 0.18, "band_gap_with_spin_orbit_eV": 0.1, "magnetic_order": "antiferromagnetic"}, "notes_on_the_results": {"notes": ["HSE06 can hold up moments and open a false gap in a compound of a 4d or 5d metal that is really a metal, as many ruthenates and molybdates are.", "The remaining notes are on the crystal's structure and ground state.", "Calculated moments can open a gap as narrow as this crystal's in one that is really a metal, as r²SCAN's do in TaSe₂, though a real gap may also be wider."]}, "run_times": {"this_property": ["HSE06 single point with band energies, 2 runs (24 atoms, 15 k-points, bands at 10 k-points, spin-polarised): 2.4 to 2.5 min each on 32 vCPUs (Intel Xeon).", "PBEsol+U single point, 5 runs (24 atoms, 6 k-points, spin-polarised): 19 to 38 s each on 4 vCPUs (Intel Xeon), summing to 2.1 min.", "PBEsol+U search for the lowest filling of the orbitals (24 atoms, 6 k-points, spin-polarised, light settings): 68 s on 4 vCPUs (Intel Xeon).", "Together these used 2.8 vCPU-hours."]}}